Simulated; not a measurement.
{"formula": "Rb3La2AcSe6", "space_group": "C2/m", "property": "orbital make-up of the electronic states", "method": {"name": "r²SCAN+rVV10, with Löwdin's projections of the states", "program": "our DFT code", "known_error": "In our tests on 61 crystals, our DFT code and VASP agreed within 0.05 eV on a centre and 1 point on a share nine times in ten, but another choice of orbitals often changes a share by 10 to 60% of itself, and typically moves a centre by 0.1 eV, or by 0.3 for an early metal's d and 0.7 for a metal's p."}, "notes": ["Our DFT code projects the states on free atoms' orbitals, made orthogonal by Löwdin's method, and our own script averages over energy, so counts and shares are approximate.", "A shell's centre is the mean energy of the middle 80% of its filled states, over all its element's atoms, and its marks are the means around their 10% and 90% points. Its count includes its share of the bonds, so a formally empty shell has one too.", "Energies are from the valence-band top, and states are counted down to −12 eV, or −17 for Rb 4p, La 5d, Ac 6d and Se 4p. A shell may have gaps between its marks, so its centre is a mean and needn't be a level. Weight in a distant band can pull a mark far out, and the centre too.", "The shares of the highest filled and the lowest empty state are means over any states that are degenerate with them. Those within 0.3 eV can differ, since a flatter band nearby can outweigh that state.", "The rest of the states lies in shells that aren't named, such as most elements' outer s, or in no orbital, as between the atoms. Most metals' empty p shells aren't projected on, so their neighbours' counts and shares take in part of that weight.", "The d shells of La and Ac are wide enough to take in part of the neighbours' states, so their weight in the filled states can be too high.", "The f shell of La is empty in the free atom, so its count is mixed in from other states, and its weight in the filled states depends much on the projection.", "The f shell of Ac is empty in the free atom, so its count is mixed in from other states, and its weight in the filled states depends much on the projection.", "r²SCAN puts the empty f levels of La too low, so their share of the lowest empty states can be too high.", "These states are calculated without spin–orbit coupling, which would split Rb 4p and Se 4p.", "The remaining notes are on the crystal's structure and ground state.", "The gap in r²SCAN+rVV10 is typically 20 to 30% too narrow, by our tests.", "With spin–orbit coupling a gap in r²SCAN+rVV10 is usually too narrow, so it needn't be nearer the real one than the gap without."], "values": {"filled_shells": {"Rb 4p": {"electrons_per_atom": 6.0, "centre_eV": -10.0, "lower_mark_eV": -10.4, "upper_mark_eV": -9.8}, "La 5d": {"electrons_per_atom": 1.7, "centre_eV": null, "lower_mark_eV": null, "upper_mark_eV": -0.7}, "La 4f": {"electrons_per_atom": 0.2, "centre_eV": -0.52, "lower_mark_eV": -2.9, "upper_mark_eV": -0.2}, "Ac 6d": {"electrons_per_atom": 1.8, "centre_eV": null, "lower_mark_eV": null, "upper_mark_eV": -0.7}, "Ac 5f": {"electrons_per_atom": 0.5, "centre_eV": -1.91, "lower_mark_eV": -10.7, "upper_mark_eV": -0.2}, "Se 4p": {"electrons_per_atom": 4.9, "centre_eV": -0.96, "lower_mark_eV": -1.8, "upper_mark_eV": -0.3}}, "shares_within_0.3_eV_of_the_valence_band_top_percent": {"Se 4p": 90, "La 4f": 3, "Ac 5f": 2, "La 5d": 1, "Ac 6d": 1, "the rest": 3}, "shares_within_0.3_eV_of_the_conduction_band_bottom_percent": {"La 5d": 49, "Ac 6d": 23, "Se 4p": 7, "La 4f": 3, "Ac 5f": 1, "the rest": 17}, "shares_of_the_highest_filled_state_percent": {"Se 4p": 90, "La 4f": 5, "Ac 5f": 3, "the rest": 2}, "shares_of_the_lowest_empty_state_percent": {"La 5d": 51, "Ac 6d": 24, "Se 4p": 6, "the rest": 19}}, "structure": {"cell": {"a": 7.771, "b": 13.461, "c": 8.305, "beta": 108.19}, "sites": [["Rb", "2a", 0, 0, 0], ["Rb", "4g", 0, 0.3343, 0], ["La", "4h", 0, 0.1667, 0.5], ["Ac", "2d", 0, 0.5, 0.5], ["Se", "4i", 0.2284, 0, 0.7068], ["Se", "8j", 0.2393, 0.3297, 0.7069]], "relaxed_in": "r²SCAN+rVV10", "starting_structure": "a calculated one from the Alexandria database"}, "ground_state": {"method": "r²SCAN+rVV10", "program": "our DFT code", "energy_above_hull_meV_per_atom": 2, "magnetic_order": "none"}, "notes_on_the_results": {"notes": ["Part of La 5d lies far down, among the s bands, which pull its lower mark down to −10.0 eV, and can pull its centre too, which comes out at −2.04 eV, so neither is given as a value.", "Part of Ac 6d lies far down, among the s bands, which pull its lower mark down to −11.2 eV, and can pull its centre too, which comes out at −2.64 eV, so neither is given as a value.", "The highest energy at which Rb 4p holds most of the states is −9.65 eV, and the next band begins 7.35 eV above that."]}, "run_times": {"this_property": ["Our DFT code, r²SCAN+rVV10 single point with density of states (12 atoms, 4×4×4 k-mesh, 567-point k-mesh for the density of states): 83 s on 16 vCPUs (Intel Xeon)."]}}